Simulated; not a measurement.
{"formula": "V3Au2", "space_group": "I4/mmm", "property": "Mössbauer parameters", "of": {"nucleus": "197Au"}, "method": {"name": "r²SCAN", "program": "dft", "known_error": "Those of linear gold(I) were 11 to 38% too small, and those of square-planar gold(III) up to 1.9 mm/s off, most of all where the measured one is near zero. These runs use the DFT code's usual PAW data, as the ground state did."}, "notes": ["The hyperfine field rests on the calculated magnetic order, leaves out its orbital and dipolar parts, which can be as large, and isn't given as a value. It has hardly been tested at this nucleus, and may be several times off.", "Spin–orbit coupling is left out, which can move the gradients at and beside Au. In our tests it moved some heavy elements' by next to nothing, and Bi's in Bi₂Se₃ by over half.", "The gradients are those of the magnetic state, whose order, uneven filling of the orbitals or slight distortion can give a site a gradient or an asymmetry that the structure's symmetry forbids.", "The line was fitted to shifts from −1.47 to +2.45 mm/s, so one outside that range may be further off.", "The remaining notes are on the crystal's structure and ground state.", "r²SCAN can give a metal moments that are too large, or that the real one lacks, and can choose the wrong order."], "structure": {"cell": {"a": 3.114, "c": 15.664}, "sites": [["V", "2a", 0, 0, 0], ["V", "4e", 0, 0, 0.4126], ["Au", "4e", 0, 0, 0.1897]], "relaxed_in": "r²SCAN", "starting_structure": "a calculated one from the Open Quantum Materials Database"}, "values": {"sites": {"Au": {"isomer_shift_mm_per_s": null, "quadrupole_splitting_mm_per_s": -1.24, "Vzz_1e21_V_per_m2": -11.7, "asymmetry": 0.01, "Vzz_axis": "along c (towards a neighbouring V)", "contact_hyperfine_field_T": null}}}, "ground_state": {"method": "r²SCAN", "program": "dft", "energy_above_hull_meV_per_atom": 16, "magnetic_order": "antiferromagnetic"}, "notes_on_the_results": {"notes": ["The parameters are for atoms at rest. Velocities are for the γ ray of 77.3 keV. The splitting has the sign of eQVzz, for the ground level's tabulated quadrupole moment Q of +547 mb (Stone, IAEA, INDC(NDS)-0833, 2021).", "At Au the isomer shift comes out as +3.24 mm/s.", "At Au the calculation gives a contact hyperfine field of size 5.6 T.", "By Löwdin's projections in the DFT code, Au's d orbitals hold 9.65 electrons, and dxy + dx²−y² − (dxz + dyz)/2 − dz² is +0.03, with z along the axis of Vzz. These counts move charge from anions to cations, so they compare only between sites with like neighbours, and to about 0.03 electron. A positive imbalance makes Vzz more positive, but uneven p orbitals, which aren't counted, often outweigh it.", "The isomer shift is against a source in Pt, from the density at the nucleus by a straight line that is fitted to the measured shifts of 12 sites. It misses those by nearly a fifth of their range, so the shift isn't given as a value."]}, "run_times": {"this_property": ["r²SCAN single point with electric field gradients (10 atoms, 2,688 k-points, spin-polarised): 84 s on 16 vCPUs (Intel Xeon).", "r²SCAN single point with electric field gradients on a coarser k-mesh as a check (10 atoms, 1,200 k-points, spin-polarised): 84 s on 16 vCPUs (Intel Xeon).", "r²SCAN single point (10 atoms, 576 k-points, spin-polarised): 30 s on 16 vCPUs (AMD EPYC).", "Together these used 53 vCPU-minutes."]}}